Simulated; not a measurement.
{"formula": "Sc2AlGe2", "space_group": "P4/mbm", "property": "orbital make-up of the electronic states", "method": {"name": "r²SCAN, with Löwdin's projections of the states", "program": "our DFT code", "known_error": "In our tests on 61 crystals, our DFT code and VASP agreed within 0.05 eV on a centre and 1 point on a share nine times in ten, but another choice of orbitals often changes a share by 10 to 60% of itself, and typically moves a centre by 0.1 eV, or by 0.3 for an early metal's d and 0.7 for a metal's p."}, "notes": ["Our DFT code projects the states on free atoms' orbitals, made orthogonal by Löwdin's method, and our own script averages over energy, so counts and shares are approximate.", "A shell's centre is the mean energy of the middle 80% of its filled states, over all its element's atoms, and its marks are the means around their 10% and 90% points. Its count includes its share of the bonds, so a formally empty shell has one too.", "Energies are from the Fermi level, and states are counted down to −17 eV. A shell may have gaps between its marks, so its centre is a mean and needn't be a level. Weight in a distant band can pull a mark far out, and the centre too.", "Densities of states are of both spins, and are converged to about 5%, except beside narrow peaks and in dips. Those at the Fermi level are averaged over about 0.1 eV, so beside a steep edge they take in its tail.", "The rest of the states lies in shells that aren't named, such as most elements' outer s, or in no orbital, as between the atoms. Most metals' empty p shells aren't projected on, so their neighbours' counts and shares take in part of that weight.", "The d shell of Sc is wide enough to take in part of the neighbours' states, so its weight in the filled states and at the Fermi level can be too high."], "structure": {"cell": {"a": 6.71, "c": 4.034}, "sites": [["Sc", "4g", 0.1748, 0.6748, 0], ["Al", "2b", 0, 0, 0.5], ["Ge", "4h", 0.3687, 0.8687, 0.5]], "relaxed_in": "r²SCAN", "starting_structure": "a calculated one from the Alexandria database"}, "values": {"filled_shells": {"Sc 3d": {"electrons_per_atom": 2.0, "centre_eV": -2.3, "lower_mark_eV": -6.7, "upper_mark_eV": -0.4}, "Al 3p": {"electrons_per_atom": 2.2, "centre_eV": -4.22, "lower_mark_eV": -10.0, "upper_mark_eV": -1.5}, "Ge 4s": {"electrons_per_atom": 1.3, "centre_eV": -9.63, "lower_mark_eV": -11.7, "upper_mark_eV": -4.8}, "Ge 4p": {"electrons_per_atom": 3.1, "centre_eV": -3.74, "lower_mark_eV": -7.3, "upper_mark_eV": -1.5}}, "states_at_the_fermi_level_per_eV_per_atom": 0.36, "mean_states_per_eV_per_atom_in_ranges_from_the_fermi_level": {"−1.5 to 0 eV": 0.32, "−0.3 to 0 eV": 0.35, "0 to 0.3 eV": 0.38, "0 to 1.5 eV": 0.7}, "shares_at_the_fermi_level_percent": {"Sc 3d": 63, "Ge 4p": 20, "Al 3p": 5, "Ge 4s": 2, "the rest": 10}, "states_at_the_fermi_level_per_eV_per_atom_of_its_element": {"Sc 3d": 0.57, "Al 3p": 0.091, "Ge 4s": 0.016, "Ge 4p": 0.18}}, "ground_state": {"method": "r²SCAN", "program": "our DFT code", "energy_above_hull_meV_per_atom": 12, "magnetic_order": "none"}, "notes_on_the_results": {"notes": ["Within 1.5 eV of the Fermi level the density of states, per eV and atom and averaged over about 0.1 eV, is highest (1.14) at +1.05 eV. Within 1.5 eV of the Fermi level it is lowest (0.21) at −0.60 eV."]}, "run_times": {"this_property": ["Our DFT code, r²SCAN single point with density of states (10 atoms, 324 k-points, 1,600-point k-mesh for the density of states): 20 s on 16 vCPUs (AMD EPYC)."]}}